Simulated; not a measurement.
{"formula": "TiV5Ir2", "space_group": "P-4m2", "property": "Mössbauer parameters", "of": {"nucleus": "193Ir"}, "method": {"name": "r²SCAN", "program": "dft", "known_error": "These runs use's own PAW data, which differ from the ground state's."}, "notes": ["Spin–orbit coupling is left out, which can move the gradients at and beside Ir. In our tests it moved some heavy elements' by next to nothing, and Bi's in Bi₂Se₃ by over half."], "structure": {"cell": {"a": 4.788, "c": 4.802}, "sites": [["Ti", "1a", 0, 0, 0], ["V", "1d", 0, 0, 0.5], ["V", "4k", 0.2515, 0.5, 0.2485], ["Ir", "2g", 0, 0.5, 0.7458]], "relaxed_in": "r²SCAN", "starting_structure": "a calculated one from the Open Quantum Materials Database"}, "values": {"sites": {"Ir": {"isomer_shift_mm_per_s": 2.36, "quadrupole_splitting_mm_per_s": -0.43, "Vzz_1e21_V_per_m2": -2.77, "asymmetry": 0.26, "Vzz_axis": "at right angles to c"}}}, "ground_state": {"method": "r²SCAN", "program": "dft", "energy_above_hull_meV_per_atom": 20, "magnetic_order": "none"}, "notes_on_the_results": {"notes": ["The parameters are for atoms at rest. Velocities are for the γ ray of 73 keV. The splitting has the sign of eQVzz, for the ground level's tabulated quadrupole moment Q of +751 mb (Stone, IAEA, INDC(NDS)-0833, 2021).", "By Löwdin's projections in the DFT code, Ir's d orbitals hold 7.89 electrons, and dxy + dx²−y² − (dxz + dyz)/2 − dz² is +0.01, with z along the axis of Vzz. These counts move charge from anions to cations, so they compare only between sites with like neighbours, and to about 0.03 electron. A positive imbalance makes Vzz more positive, but uneven p orbitals, which aren't counted, often outweigh it.", "The isomer shift is against Ir metal, from the density at the nucleus by a straight line that is fitted to the measured shifts of 7 sites. So few sites make the known error itself unsure, and five of them are complex ions, which we calculated in salts of our own choice."]}, "run_times": {"this_property": ["r²SCAN single point with electric field gradients (8 atoms, 3,456 k-points): 70 s on 4 vCPUs (Intel Xeon).", "r²SCAN single point with electric field gradients on a coarser k-mesh as a check (8 atoms, 1,694 k-points): 60 s on 4 vCPUs (Intel Xeon).", "r²SCAN single point (8 atoms, 810 k-points): 32 s on 4 vCPUs (AMD EPYC).", "Together these used 11 vCPU-minutes."]}}